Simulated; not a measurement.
{"formula": "Rb2NaHgCl5", "space_group": "Cmc2_1", "property": "orbital make-up of the electronic states", "method": {"name": "r²SCAN+rVV10, with Löwdin's projections of the states", "program": "our DFT code", "known_error": "In our tests on 61 crystals, our DFT code and VASP agreed within 0.05 eV on a centre and 1 point on a share nine times in ten, but another choice of orbitals often changes a share by 10 to 60% of itself, and typically moves a centre by 0.1 eV, or by 0.3 for an early metal's d and 0.7 for a metal's p."}, "notes": ["Our DFT code projects the states on free atoms' orbitals, made orthogonal by Löwdin's method, and our own script averages over energy, so counts and shares are approximate.", "A shell's centre is the mean energy of the middle 80% of its filled states, over all its element's atoms, and its marks are the means around their 10% and 90% points. Its count includes its share of the bonds, so a formally empty shell has one too.", "Energies are from the valence-band top, and states are counted down to −17 eV. A shell may have gaps between its marks, so its centre is a mean and needn't be a level. Weight in a distant band can pull a mark far out, and the centre too.", "The shares of the highest filled and the lowest empty state are means over any states that are degenerate with them. Those within 0.3 eV can differ, since a flatter band nearby can outweigh that state.", "These states are calculated without spin–orbit coupling, which would split Hg 5d and Rb 4p.", "The remaining notes are on the crystal's structure and ground state.", "The gap of a halide in r²SCAN+rVV10 is typically 25 to 35% too narrow, by our tests."], "caution": "Some of these results are doubtful; see the notes after them.", "values": {"filled_shells": {"Rb 4p": {"electrons_per_atom": 6.0, "centre_eV": -8.39, "lower_mark_eV": -8.6, "upper_mark_eV": -8.2}, "Hg 5d": {"electrons_per_atom": 10.0, "centre_eV": -4.94, "lower_mark_eV": -5.3, "upper_mark_eV": -3.5}, "Cl 3p": {"electrons_per_atom": 5.7, "centre_eV": -1.03, "lower_mark_eV": -2.7, "upper_mark_eV": -0.2}}, "shares_within_0.3_eV_of_the_valence_band_top_percent": {"Cl 3p": 93, "Hg 5d": 6, "the rest": 2}, "shares_within_0.3_eV_of_the_conduction_band_bottom_percent": {"Cl 3p": 29, "Hg 5d": 1, "the rest": 70}, "shares_of_the_highest_filled_state_percent": {"Cl 3p": 86, "Hg 5d": 12, "the rest": 1}, "shares_of_the_lowest_empty_state_percent": {"Cl 3p": 25, "Hg 5d": 1, "the rest": 74}}, "structure": {"cell": {"a": 4.309, "b": 17.784, "c": 13.402}, "sites": [["Rb", "4a", 0, 0.1046, 0], ["Rb", "4a", 0, 0.1396, 0.3898], ["Na", "4a", 0, 0.4601, 0.2351], ["Hg", "4a", 0, 0.2127, 0.6726], ["Cl", "4a", 0, 0.0705, 0.6334], ["Cl", "4a", 0, 0.2794, 0.0404], ["Cl", "4a", 0, 0.3128, 0.3082], ["Cl", "4a", 0, 0.3546, 0.6923], ["Cl", "4a", 0, 0.4908, 0.9152]], "relaxed_in": "r²SCAN+rVV10", "starting_structure": "a calculated one from the Alexandria database"}, "ground_state": {"method": "r²SCAN+rVV10", "program": "our DFT code", "energy_above_hull_meV_per_atom": 50, "magnetic_order": "none"}, "notes_on_the_results": {"notes": ["The highest energy at which Rb 4p holds most of the states is −8.18 eV, and the next band begins 2.75 eV above that.", "The rest of the states lies in shells that aren't named, such as most elements' outer s, or in no orbital, as between the atoms. At the conduction-band bottom it is so large that the named shells are a poor description. Most metals' empty p shells aren't projected on, so their neighbours' counts and shares take in part of that weight."]}, "run_times": {"this_property": ["Our DFT code, r²SCAN+rVV10 single point with density of states (18 atoms, 108 k-points, 845-point k-mesh for the density of states): 2.8 min on 16 vCPUs (Intel Xeon)."]}}